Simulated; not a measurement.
{"formula": "Rb2Cu2TiS4", "space_group": "P4_2/mcm", "property": "the band gap in the modified Becke–Johnson potential, a semilocal stand-in for a hybrid", "method": {"name": "the mBJ potential, starting from the crystal as relaxed in r²SCAN", "program": "VASP 6.6.1", "run_in": "mBJ", "in_general": "Tran and Blaha's potential (2009) is made for gaps. It is self-consistent on the ground state's structure and magnetic order, without spin–orbit coupling. In our tests against measured gaps, it erred by 0.2 eV without bias for 29 common s–p semiconductors, where r²SCAN was 0.55 too low. mBJ averaged 0.7 too low for wide-gap insulators, 0.4 for empty d shells and 1.3 for copper(I). Open d shells can be far off. VASP gives the potential and its levels, and our own scripts find the band edges.", "caveats": ["The authors of mBJ fitted its two parameters to the measured band gaps of 23 solids, and this crystal may have been among them."]}, "structure": {"cell": {"a": 5.591, "c": 13.294}, "sites": [["Rb", "4i", 0.2611, 0.2611, 0], ["Cu", "4e", 0, 0.5, 0.25], ["Ti", "2b", 0, 0, 0.25], ["S", "8o", 0.2387, 0.2387, 0.3454]], "relaxed_in": "r²SCAN", "starting_structure": "a measured one from the Crystallography Open Database"}, "values": {"band_gap_in_mBJ_in_eV": 1.94, "excess_of_the_least_direct_gap_over_the_band_gap_in_mBJ_in_eV": 0.17}, "notes_on_the_results": {"notes": ["Band gap in mBJ, by VASP, on the structure that r²SCAN gave: 1.94 eV, indirect, from M to Γ. The least direct gap is 2.11 eV, at M.", "The potential's strength c, which follows from the cell's mean of |∇ρ|/ρ, is 1.29. Becke and Johnson's own potential has c = 1.", "Band gap in r²SCAN itself, by our DFT code in the ground state: 1.85 eV, indirect, from M to Γ."]}, "run_times": {"this_calculation": ["VASP, mBJ ground state and band-edge search (18 atoms, 32 k-points): 6.9 min on 16 vCPUs (AMD EPYC)."]}}